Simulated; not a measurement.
{"formula": "AgSnO(PO4)", "space_group": "C2/c", "property": "relaxed structure and formation energy", "method": {"name": "r²SCAN", "program": "dft", "known_error": "On oxides and halides in our tests, it missed measured formation enthalpies by 0.07 eV per atom and volumes by 1% on average. Its competing phases and elements may have used any of our builds. Put on one zero, their energies agreed within 0.13 meV per atom in nine of ten, but about one magnetic run in fifty ended in another state."}, "notes": ["A learned potential took the relaxation's first steps, and DFT finished it. No distortion of lower symmetry was looked for, except any that an order of spins or orbitals brings, so the crystal may be unstable against one.", "The values with spin–orbit coupling rest on a further run, with no atom moved. All the others leave it out.", "The hull is built from a list of measured and predicted phases of these elements, in the same method. Most of those were relaxed by a learned potential and then loosely by DFT, which in a few left the potential's cell as it was.", "In our tests the cohesive energies of 22 transition metals missed by 0.4 eV per atom on average, and a compound carries its elements' errors in proportion.", "A label such as O1 counts that element's sites, in the structure's order.", "The formation energy is relative to fcc Ag, grey Sn, black P (measured enthalpies usually start from red P or else from white P, which lies higher) and O₂ molecules.", "Our list of phases has no other structure of this formula, so none was compared.", "r²SCAN puts Cu's and Ag's filled d levels too high, so such a compound's gap is typically 0.8 to 1.5 eV too narrow, and can close."], "values": {"formation_energy_eV_per_atom": -1.794, "energy_above_hull_meV_per_atom": 30, "cohesive_energy_eV_per_atom": 4.76, "band_gap_eV": 1.95, "gap_is_direct": false, "least_direct_gap_eV": 2.08, "density_g_per_cm3": 5.64, "volume_Å3_per_atom": 12.43, "magnetic_order": "none", "formation_energy_with_spin_orbit_eV_per_atom": -1.79, "band_gap_with_spin_orbit_eV": 1.89, "least_direct_gap_with_spin_orbit_eV": 2.0, "dimensions_of_bonding": 3, "is_polar": false, "nearest_neighbours_Å": {"P–O": 1.54, "Sn–O": 1.95, "Ag–O": 2.23}, "neighbours": {"Ag": "7 O at 2.23 to 2.76 Å", "Sn": "6 O (2 at 1.95, 2 at 2.11 and 2 at 2.13 Å) [SnO₆ octahedron, angles 86 to 94°]", "P": "4 O (2 at 1.54 and 2 at 1.55 Å)", "O1": "2 Sn at 1.95 Å (136° apart) and 1 Ag at 2.23 Å", "O2": "1 P at 1.55 Å, 1 Sn at 2.11 Å (P–O–Sn 131°) and 2 Ag at 2.63 and 2.76 Å", "O3": "1 P at 1.54 Å, 1 Sn at 2.13 Å (P–O–Sn 145°) and 1 Ag at 2.45 Å"}, "shortest_distances_of_other_pairs_Å": {"Ag–P": 3.04, "Ag–Sn": 3.45, "Sn–Sn": 3.63}, "lowest_mixture_of_other_formulas": [{"formula": "AgSn2(PO4)3", "space_group": "R-3", "share_of_atoms": 0.562, "formation_energy_eV_per_atom": -2.072, "structure_is_by_analogy": true}, {"formula": "Ag3PO4", "space_group": "C2/c", "share_of_atoms": 0.25, "formation_energy_eV_per_atom": -1.234, "structure_is_by_analogy": true}, {"formula": "SnO2", "space_group": "P4_2/mnm", "share_of_atoms": 0.188, "formation_energy_eV_per_atom": -1.869, "structure_is_from": "the Materials Project"}], "energy_above_that_mixture_meV_per_atom": 30}, "structure": {"cell": {"a": 6.944, "b": 8.795, "c": 7.253, "beta": 116.1}, "sites": [["Ag", "4e", 0, 0.3363, 0.25], ["Sn", "4a", 0, 0, 0], ["P", "4e", 0, 0.6818, 0.25], ["O", "4e", 0, 0.0827, 0.25], ["O", "8f", 0.0905, 0.2173, 0.6317], ["O", "8f", 0.1779, 0.4233, 0.9006]], "relaxed_in": "r²SCAN", "before_relaxation": {"source": "a calculated one from the Alexandria database", "space_group": "C2/c", "cell": {"a": 7.1, "b": 8.884, "c": 7.365, "beta": 116.4}, "sites": [["Ag", "4e", 0, 0.3356, 0.25], ["Sn", "4a", 0, 0, 0], ["P", "4e", 0, 0.6808, 0.25], ["O", "4e", 0, 0.0836, 0.25], ["O", "8f", 0.087, 0.2187, 0.6303], ["O", "8f", 0.1776, 0.4246, 0.8976]]}}, "notes_on_the_results": {"notes": ["Through its 7 O, Ag shares edges with 2 Ag, 4 Sn and 1 P, and corners with 4 P. Through its 6 O, Sn shares edges with 4 Ag, and corners with 2 Sn (Sn–O–Sn 136°) and 4 P. Through its 4 O, P shares an edge with 1 Ag, and corners with 4 Ag and 4 Sn.", "The Ag₃PO₄ in the mixture lies 12 meV per atom below a measured form, which is in space group P-43n (COD 1007043).", "No moments survive from a start with parallel spins.", "The band gap is indirect, from the zone-boundary point k = (0, 1, 0) to Γ. The least direct gap lies at Γ. Here k is in the reciprocal axes of the conventional cell."]}, "run_times": {"relaxation_and_ground_state": ["The learned potential PET-MAD, first guess at the structure, which DFT may not use (16 atoms): 10 s on 4 vCPUs (Intel Xeon).", "r²SCAN single point, 3 runs (16 atoms): from 10 s (36 k-points) to 25 s (180 k-points) on 4 vCPUs (AMD EPYC), summing to 49 s.", "r²SCAN relaxation (16 atoms, 48 k-points, 6 steps): 9 s on 16 vCPUs (AMD EPYC).", "r²SCAN single point with band energies (16 atoms, 48 k-points, bands at 107 k-points): 14 s on 16 vCPUs (AMD EPYC).", "r²SCAN single point with band energies (16 atoms, 48 k-points, bands at 10 k-points): 13 s on 4 vCPUs (AMD EPYC).", "r²SCAN+SOC single point with band energies (16 atoms, 36 k-points, bands at 12 k-points): 11 s on 16 vCPUs (AMD EPYC).", "Together these used 14 vCPU-minutes."]}}